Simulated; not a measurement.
{"formula": "Y3Co7Al2", "space_group": "R-3m", "property": "Bader charges", "method": {"name": "r²SCAN, with Bader's analysis of the density", "program": "our DFT code", "known_error": "In our tests on over 100 crystals, our DFT code's and VASP's mean charges of an element differed by 0.01 e in the median, and by about 0.3 e at most, in perchlorates, where our DFT code's match a calculation with all the electrons."}, "notes": ["Sites are numbered by element in the order of the structure's list, and are given only where an element's atoms differ by 0.05 e or more.", "A Bader charge is not an oxidation state: in a salt it's usually smaller, and in an alloy it also counts how the atoms share the space.", "Our own script averages the atoms' charges, and gives any maximum of the density on a bond between two like atoms of a non-metal or metalloid to those atoms.", "Electrons between the atoms, as in an electride, count as an atom's unless the density has a maximum there.", "The remaining notes are on the crystal's structure and ground state.", "r²SCAN puts the magnetic metals Cr, Fe and Co too low in energy beside many of their compounds, so one that has been made can seem unstable, most of all where that element is among its competing phases.", "r²SCAN can give a metal moments that are too large, or that the real one lacks, and can choose the wrong order."], "values": {"mean_charges_e": {"Y": 1.53, "Co": -1.03, "Al": 1.3}, "charges_of_unlike_sites_e": {"Y1": 1.57, "Y2": 1.52, "Co1": -0.6, "Co2": -1.1}, "mean_basin_volumes_Å3": {"Y": 14.7, "Co": 17.2, "Al": 8.8}}, "structure": {"cell": {"a": 5.171, "c": 23.564}, "sites": [["Y", "3a", 0, 0, 0], ["Y", "6c", 0, 0, 0.1404], ["Co", "3b", 0, 0, 0.5], ["Co", "18h", 0.1641, 0.8359, 0.4167], ["Al", "6c", 0, 0, 0.3314]], "relaxed_in": "r²SCAN", "starting_structure": "a calculated one from the Alexandria database"}, "ground_state": {"method": "r²SCAN", "program": "our DFT code", "energy_above_hull_meV_per_atom": 37, "magnetic_order": "antiferromagnetic"}, "run_times": {"this_property": ["Our DFT code, r²SCAN single point with Bader charges (24 atoms, 392 k-points, spin-polarised): 73 s on 16 vCPUs (AMD EPYC)."]}}